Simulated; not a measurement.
{"material": "amorphous Y₀.₈Ca₀.₂O₁.₄ on GaN", "family": "amorphous insulators on GaN and silicon carbide", "design": {"channel": "GaN", "host": "Y", "guest": "Ca", "share": 0.2, "nitrogen": 0}, "what": "one cell of amorphous Y₀.₈Ca₀.₂O₁.₄", "formula": "Ca8Y32O56", "method": "Quenched from the melt with the learned potential PET-MAD, which also gave the vibrations, and relaxed with its cell in r²SCAN (our DFT code). The gap with vibrations is from one snapshot, so its difference from the gap at rest is noisy. A gap is at Γ. It passes over one filled level for every 20 anions, and up to as many empty ones that are spread over fewer than ten atoms. The optical permittivity is from r²SCAN in VASP.", "check_against_measurements": {"summary": "Barriers for holes were compared with 18 photoemission values from three groups, mostly of simple oxides on GaN. A change of insulator within one group's values was 0.63 eV off, against 1.03 eV for predicting no change, but among the metal oxides alone it was hardly better than predicting no change. Barriers for electrons failed the same check (1.6 eV off, no better than no change), and oxynitrides, the interface's own dipole and the other properties are unchecked.", "properties": {"barrier for holes": {"bar": "missed, with an error in a change of 0.63 eV, where 0.5 was allowed and predicting no change gives 1.03", "least_change_taken_as_resolved": "0.65 eV"}}, "failed": {"barrier for electrons": "an error in a change of 1.63 eV, against a bar of 0.50 and 1.60 for predicting no change"}}, "known_limit": "Against 12 measured cases on GaN and SiC, ten of this method's conduction edges were within about 0.8 eV, as often high as low. MgO's was about 3 eV too low, and that of an oxide of Al and Ti 1.5 eV too high. So a change in the barrier for electrons between insulators was no better than predicting none.", "caveats": ["By our own rule, a cell is partly crystallised if its cations' strongest Bragg peak is over half a perfect crystal's. Glassy ones have 0.15 to 0.4 of it, and some lie between.", "The hybrid's gaps of these glasses can miss those of real films by about 2 eV either way. Silica's is 9.9 eV against a measured 8.9 (Afanas'ev and Stesmans, 2000), and MgO's barriers on GaN are 2.3 eV for holes and 0.1 for electrons, against a measured 1.2 and 2.8 (Supardan and colleagues, 2019)."], "quench_ps": 13.8, "partly_crystallised": false, "density_g_cm3": 4.517, "optical_permittivity_zz": 3.681, "gap_ev": {"r2scan": 3.587, "hse06": 4.54, "dielectric_dependent_pbe0": 5.463, "dielectric_dependent_pbe0_with_vibrations": 5.04}, "cations": {"Ca": {"anions_around": 4.875, "median_bond_angstrom": 2.341}, "Y": {"anions_around": 6.094, "median_bond_angstrom": 2.29}}, "largest_force_left_ev_angstrom": 0.013, "structure_from_learned_potential": {"lattice_angstrom": [[11.625, 0.0, 0.0], [0.0, 11.625, 0.0], [0.0, 0.0, 11.625]], "sites_fractional": [["O", 0.2545, 0.383, 0.6597], ["Y", 0.0384, 0.1518, 0.0734], ["O", 0.3203, 0.6006, 0.353], ["Y", 0.2117, 0.8846, 0.0335], ["Y", 0.2802, 0.9533, 0.7313], ["O", 0.3932, 0.7038, 0.8957], ["O", 0.7221, 0.2084, 0.8183], ["Y", 0.7332, 0.1229, 0.9994], ["O", 0.8218, 0.5741, 0.1114], ["O", 0.8817, 0.4141, 0.871], ["O", 0.8812, 0.0666, 0.6864], ["O", 0.5998, 0.0592, 0.6695], ["O", 0.1352, 0.1573, 0.4512], ["Y", 0.5068, 0.4301, 0.599], ["Ca", 0.6626, 0.6726, 0.0658], ["Y", 0.9848, 0.9331, 0.8073], ["O", 0.4195, 0.5902, 0.6412], ["Y", 0.5566, 0.9667, 0.2251], ["Y", 0.3492, 0.7687, 0.257], ["Y", 0.9881, 0.6752, 0.1041], ["O", 0.9828, 0.0861, 0.245], ["O", 0.6345, 0.8571, 0.1009], ["Y", 0.0116, 0.2696, 0.3415], ["Y", 0.1997, 0.6604, 0.8786], ["Y", 0.8074, 0.0575, 0.3289], ["O", 0.9755, 0.7211, 0.29], ["O", 0.4915, 0.6493, 0.172], ["O", 0.6099, 0.3707, 0.2591], ["O", 0.5995, 0.5475, 0.4656], ["O", 0.3471, 0.9679, 0.9043], ["O", 0.0709, 0.5171, 0.1723], ["O", 0.3987, 0.2526, 0.9462], ["Y", 0.9153, 0.2386, 0.7966], ["Ca", 0.8785, 0.6017, 0.7607], ["O", 0.12, 0.4329, 0.413], ["Y", 0.4956, 0.5151, 0.311], ["O", 0.3973, 0.9085, 0.1231], ["O", 0.233, 0.4801, 0.9317], ["Y", 0.7367, 0.1706, 0.5965], ["Y", 0.5127, 0.1619, 0.7952], ["O", 0.1056, 0.9955, 0.68], ["O", 0.2033, 0.0658, 0.0948], ["O", 0.9158, 0.9277, 0.4278], ["O", 0.6877, 0.5279, 0.7103], ["Y", 0.6851, 0.3947, 0.8553], ["Y", 0.0016, 0.0525, 0.5401], ["O", 0.6393, 0.0775, 0.4102], ["O", 0.5215, 0.3437, 0.7614], ["Y", 0.0328, 0.8972, 0.2737], ["Y", 0.9851, 0.5568, 0.373], ["Y", 0.3935, 0.5649, 0.0335], ["O", 0.8789, 0.1742, 0.4506], ["O", 0.6955, 0.3069, 0.0316], ["Y", 0.786, 0.4005, 0.1744], ["O", 0.02, 0.6149, 0.9188], ["Ca", 0.2633, 0.523, 0.5275], ["Y", 0.5315, 0.2304, 0.3741], ["O", 0.3847, 0.1212, 0.439], ["Ca", 0.503, 0.7241, 0.5181], ["O", 0.9005, 0.5916, 0.54], ["Y", 0.7681, 0.4517, 0.5271], ["Ca", 0.5168, 0.3104, 0.0986], ["O", 0.0294, 0.8623, 0.0881], ["O", 0.1712, 0.2588, 0.233], ["Y", 0.5374, 0.636, 0.788], ["Ca", 0.8361, 0.7763, 0.5268], ["Y", 0.0302, 0.4321, 0.9893], ["Ca", 0.5082, 0.9732, 0.5204], ["Y", 0.2646, 0.3193, 0.8336], ["Y", 0.5055, 0.8676, 0.9616], ["O", 0.9174, 0.0818, 0.9374], ["O", 0.5632, 0.528, 0.9481], ["O", 0.6323, 0.3072, 0.5201], ["O", 0.9448, 0.3069, 0.1271], ["Y", 0.2223, 0.4392, 0.2515], ["O", 0.3967, 0.3712, 0.448], ["O", 0.3904, 0.8597, 0.625], ["Y", 0.2803, 0.2323, 0.5498], ["O", 0.8671, 0.4154, 0.3532], ["O", 0.883, 0.8027, 0.7258], ["O", 0.1511, 0.8424, 0.8552], ["O", 0.6335, 0.7756, 0.8602], ["Ca", 0.7045, 0.8998, 0.7278], ["O", 0.3311, 0.1487, 0.7137], ["O", 0.4457, 0.1437, 0.2084], ["O", 0.2136, 0.9076, 0.2925], ["O", 0.6582, 0.8212, 0.5672], ["Y", 0.3767, 0.0972, 0.0365], ["O", 0.848, 0.3226, 0.6418], ["O", 0.4818, 0.8494, 0.3566], ["Y", 0.259, 0.0968, 0.2949], ["O", 0.7077, 0.0865, 0.1784], ["O", 0.3865, 0.4321, 0.1666], ["O", 0.5602, 0.0577, 0.9554], ["O", 0.0888, 0.2688, 0.9041], ["O", 0.2338, 0.6986, 0.0712]]}, "structure_after_r2scan": {"lattice_angstrom": [[11.44, 0.36, 0.359], [0.36, 11.736, 0.374], [0.359, 0.374, 11.156]], "sites_fractional": [["O", 0.2328, 0.444, 0.6493], ["Y", 0.0335, 0.1399, 0.0735], ["O", 0.3525, 0.6385, 0.4013], ["Y", 0.2557, 0.8718, 0.9877], ["Y", 0.2781, 0.0156, 0.7116], ["O", 0.4215, 0.7622, 0.8879], ["O", 0.6887, 0.2072, 0.8111], ["Y", 0.7254, 0.122, 0.0036], ["O", 0.8186, 0.511, 0.1453], ["O", 0.8665, 0.3799, 0.8499], ["O", 0.8623, 0.0514, 0.699], ["O", 0.5743, 0.012, 0.7424], ["O", 0.1263, 0.1398, 0.4807], ["Y", 0.4585, 0.4426, 0.6143], ["Ca", 0.6942, 0.6565, 0.0588], ["Y", 0.003, 0.9236, 0.8409], ["O", 0.452, 0.6173, 0.6728], ["Y", 0.5511, 0.9984, 0.2073], ["Y", 0.3628, 0.7836, 0.2604], ["Y", 0.0971, 0.6484, 0.0335], ["O", 0.939, 0.0259, 0.197], ["O", 0.6678, 0.9455, 0.0581], ["Y", 0.003, 0.2492, 0.3612], ["Y", 0.3052, 0.7173, 0.7493], ["Y", 0.8026, 0.0281, 0.3367], ["O", 0.0101, 0.6909, 0.2266], ["O", 0.5154, 0.6586, 0.1757], ["O", 0.5746, 0.3495, 0.2799], ["O", 0.5871, 0.535, 0.4697], ["O", 0.355, 0.0223, 0.8856], ["O", 0.0831, 0.4783, 0.129], ["O", 0.3112, 0.2932, 0.0214], ["Y", 0.9476, 0.2147, 0.7826], ["Ca", 0.9236, 0.5279, 0.7312], ["O", 0.1155, 0.4012, 0.3737], ["Y", 0.4816, 0.5136, 0.3118], ["O", 0.4126, 0.9227, 0.109], ["O", 0.2593, 0.5712, 0.9035], ["Y", 0.7389, 0.1713, 0.6084], ["Y", 0.4927, 0.1781, 0.8064], ["O", 0.0892, 0.0643, 0.7226], ["O", 0.1744, 0.01, 0.0832], ["O", 0.9263, 0.8919, 0.4119], ["O", 0.7258, 0.5314, 0.7069], ["Y", 0.673, 0.3927, 0.8518], ["Y", 0.9948, 0.0009, 0.5582], ["O", 0.6454, 0.0806, 0.4648], ["O", 0.472, 0.3711, 0.8038], ["Y", 0.0491, 0.8705, 0.2261], ["Y", 0.9546, 0.5273, 0.2916], ["Y", 0.4088, 0.6, 0.0226], ["O", 0.8836, 0.1276, 0.453], ["O", 0.6893, 0.3122, 0.0327], ["Y", 0.7538, 0.3355, 0.21], ["O", 0.9872, 0.5792, 0.904], ["Ca", 0.2027, 0.5353, 0.4682], ["Y", 0.5137, 0.2209, 0.4141], ["O", 0.3682, 0.1141, 0.5129], ["Ca", 0.5071, 0.716, 0.4991], ["O", 0.9105, 0.569, 0.495], ["Y", 0.759, 0.4502, 0.5271], ["Ca", 0.4995, 0.2997, 0.1052], ["O", 0.0544, 0.835, 0.0141], ["O", 0.1674, 0.1889, 0.2303], ["Y", 0.6026, 0.6681, 0.7695], ["Ca", 0.858, 0.7496, 0.5269], ["Y", 0.9498, 0.4206, 0.007], ["Ca", 0.5246, 0.9539, 0.5538], ["Y", 0.2524, 0.3777, 0.8494], ["Y", 0.5331, 0.9145, 0.9303], ["O", 0.9155, 0.089, 0.936], ["O", 0.5896, 0.5536, 0.9399], ["O", 0.5954, 0.3033, 0.5697], ["O", 0.9396, 0.2781, 0.1659], ["Y", 0.222, 0.3671, 0.1915], ["O", 0.3735, 0.3713, 0.4522], ["O", 0.3653, 0.8605, 0.6259], ["Y", 0.2416, 0.2695, 0.5587], ["O", 0.8466, 0.3781, 0.3676], ["O", 0.9442, 0.8355, 0.6799], ["O", 0.1888, 0.8626, 0.8082], ["O", 0.6781, 0.7847, 0.8809], ["Ca", 0.7474, 0.8995, 0.7296], ["O", 0.3094, 0.2184, 0.7302], ["O", 0.4162, 0.1435, 0.2464], ["O", 0.2077, 0.896, 0.3265], ["O", 0.6619, 0.79, 0.6011], ["Y", 0.3275, 0.1111, 0.0655], ["O", 0.8646, 0.3055, 0.6217], ["O", 0.4948, 0.879, 0.3574], ["Y", 0.2639, 0.0625, 0.359], ["O", 0.6889, 0.1326, 0.2089], ["O", 0.3792, 0.4596, 0.1645], ["O", 0.5206, 0.1282, 0.9987], ["O", 0.0814, 0.2873, 0.9116], ["O", 0.2647, 0.7185, 0.1114]]}, "run_times": ["r²SCAN and HSE06 on the channel's crystal in our DFT code (4 atoms): 11 s on 16 vCPUs (Intel Xeon).", "melt, quench and vibrations of the glass with PET-MAD, 6 runs (96 atoms): 1,374 to 2,374 s each on 4 vCPUs (AMD EPYC).", "r²SCAN relaxation of the glass in our DFT code, 6 runs (96 atoms): 204 to 622 s each on 16 vCPUs (AMD EPYC, Intel Xeon).", "levels of the glass in our DFT code, once with HSE06 and twice with dielectric-dependent PBE0, 6 runs (96 atoms): 176 to 250 s each on 16 vCPUs (AMD EPYC).", "melt and quench of the insulator on the channel with PET-MAD, 10 runs (285 atoms): 653 to 2,272 s each on 16 vCPUs (AMD EPYC, Intel Xeon).", "r²SCAN relaxation of the stack in our DFT code, 10 runs (375 atoms): 393 to 1,110 s each on 16 vCPUs (AMD EPYC, Intel Xeon)."]}